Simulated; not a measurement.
{"formula": "Pd3In2P", "space_group": "Cmcm", "property": "Bader charges", "method": {"name": "r²SCAN, with Bader's analysis of the density", "program": "our DFT code", "known_error": "In our tests on over 100 crystals, our DFT code's and VASP's mean charges of an element differed by 0.01 e in the median, and by about 0.3 e at most, in perchlorates, where our DFT code's match a calculation with all the electrons."}, "notes": ["A Bader charge is not an oxidation state: in a salt it's usually smaller, and in an alloy it also counts how the atoms share the space.", "Our own script averages the atoms' charges, and gives any maximum of the density on a bond between two like atoms of a non-metal or metalloid to those atoms.", "Electrons between the atoms, as in an electride, count as an atom's unless the density has a maximum there."], "values": {"mean_charges_e": {"Pd": -0.37, "In": 0.62, "P": -0.13}, "mean_basin_volumes_Å3": {"Pd": 18.2, "In": 18.9, "P": 15.1}}, "structure": {"cell": {"a": 11.715, "b": 6.268, "c": 5.857}, "sites": [["Pd", "4a", 0, 0, 0], ["Pd", "8e", 0.3762, 0, 0], ["In", "8g", 0.189, 0.1431, 0.25], ["P", "4c", 0, 0.6991, 0.25]], "relaxed_in": "r²SCAN", "starting_structure": "a calculated one, made by putting other elements into a structure from the Materials Project or the Crystallography Open Database and relaxing it with the learned potential PET-OMat"}, "ground_state": {"method": "r²SCAN", "program": "our DFT code", "energy_above_hull_meV_per_atom": 23, "magnetic_order": "none"}, "notes_on_the_results": {"notes": ["The remaining notes are on the crystal's structure and ground state.", "The crystal's relaxation began in space group Cmc2_1 with 12 atoms in the primitive cell, and ended within 0.03 Å of the higher symmetry of space group Cmcm."]}, "run_times": {"this_property": ["Our DFT code, r²SCAN single point with Bader charges (12 atoms, 448 k-points): 23 s on 16 vCPUs (AMD EPYC)."]}}